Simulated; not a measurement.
{"formula": "LaSn2S4", "space_group": "Cmcm", "property": "optical response and colour of a metal", "method": {"name": "r²SCAN+rVV10", "program": "dft", "known_error": "In our tests on 21 metals, its reflectance near 633 nm missed the measured one by 4 percentage points in the median, but by 19 to 28 in copper, TiN and AuAl₂, and in an earlier test by 38 in VN."}, "notes": ["The spectrum is that of independent particles, without local fields or spin–orbit coupling. The free electrons' damping isn't calculated, but taken as 0.1 eV. The transitions between bands are smeared by 0.1 eV, and their lifetimes, which would smooth peaks and dips, are left out.", "A reflectance is a flat surface's at normal incidence, and the colour is that of its mirror reflection in daylight. They and ε are means over polarisations. The film is free-standing and has that mean ε, and the sunlight is AM1.5G. The sphere is far smaller than the wavelength, and a value for a range is a mean over photon energy.", "r²SCAN+rVV10 misplaces the f levels of La, so the transitions from or to them are unreliable.", "The lowest plasmon is taken as the first energy at which ε₁ rises through zero with an ε₂ under 2, or under 5 if that zero is sharp. The strongest peak of energy loss can lie far higher."], "values": {"unscreened_plasma_energy_of_free_electrons_eV": 2.45, "least_unscreened_plasma_energy_over_polarisations_eV": 1.88, "polarisation_of_plasmon_and_onset": "along a", "lowest_plasmon_eV": 0.99, "interband_onset_eV": null, "width_of_clear_window_above_plasmon_eV": 0.0, "reflectance_percent": {"450 nm": 41, "550 nm": 39, "633 nm": 34, "650 nm": 34}, "permittivity_at_633_nm": {"ε1": 14, "ε2": 3.5}, "interband_ε2": {"0.5 eV": 6.1, "0.75 eV": 6.6, "1 eV": 3.8, "1.25 eV": 1.9, "1.5 eV": 1.4, "2 eV": 4.0, "3 eV": 11, "5 eV": 13}, "colour_CIELAB": {"L*": 68, "a*": -3, "b*": -3, "C*": 5}, "sunlight_absorbed_by_an_opaque_piece_percent": 67, "daylight_through_a_10_nm_film_percent": 40, "width_of_hyperbolic_range_eV": 0.07, "absorption_of_a_small_sphere_in_water_um2_per_um3": {"400 to 700 nm": 7.7, "700 to 1350 nm": 3.8}, "mean_interband_ε2_from_800_to_2500_nm": 3.9}, "structure": {"cell": {"a": 3.976, "b": 12.841, "c": 13.305}, "sites": [["La", "4c", 0, 0.1134, 0.25], ["Sn", "8f", 0, 0.3686, 0.0644], ["S", "4a", 0, 0, 0], ["S", "4c", 0, 0.4544, 0.25], ["S", "8f", 0, 0.2767, 0.6216]], "relaxed_in": "r²SCAN+rVV10", "starting_structure": "a calculated one from the Alexandria database"}, "ground_state": {"method": "r²SCAN+rVV10", "program": "dft", "energy_above_hull_meV_per_atom": 126, "magnetic_order": "none"}, "notes_on_the_results": {"notes": ["The free electrons' plasma energy is 2.45 eV (3.0 along a, 2.3 along b and 1.9 along c). The plasmon is given for light polarised along a, where the crystal conducts best. With the transitions between bands, the lowest plasmon lies at 0.99 eV, where that polarisation's ε₁ rises through zero and ε₂, with the free electrons' part, is 2.4. With such a loss a zero counts only if its width is under a fifth of its energy, and this one's width is 0.19 eV, which depends on the assumed damping. By axis, the lowest plasmons are: 0.99 eV along a, none under 8 eV (a zero at 0.52 eV is too damped) along b and none under 8 eV (a zero at 0.60 eV is too damped) along c.", "Up to 8 eV, the mean ε₂ of the transitions between bands has local peaks of 13 at 2.7 eV and 15 at 4.6 eV. For light polarised along a, the ε₂ of the transitions between bands is already over 1 at 0.3 eV, the lowest energy that is looked at, so no onset is given. But it falls under 1 higher up. Counting only energies below 5 eV, it stays there longest from 1.09 eV, and that stretch ends at 1.78 eV. It is over 1 at the plasmon, so no clear window, in which it would stay under 1, opens there.", "At 633 nm, depending on the polarisation, it reflects 36% along a, 31% along b and 37% along c, a contrast of 6 points.", "Between 0.5 and 5 eV, a small sphere of it in water absorbs with its most prominent peak at 0.90 eV, where its cross-section for each volume is 12 μm² per μm³ and ε is −2.4 + 3.4i for the polarisation that absorbs most. By 5 eV that cross-section has risen further, to 39. The sphere's plasmon needs ε₁ near −3.5 and a small ε₂.", "From 0.75 eV to 0.82 eV the crystal is hyperbolic: ε₁ is negative for one polarisation and positive for another, and in both larger in size than ε₂. The loss matters least at 0.77 eV, where ε is −6.4 + 5.6i along a, 2.4 + 14i along b and 3.9 + 3.3i along c. Its lower end is set by the positive ε₁, and just beyond it ε is 3.4 + 3.6i along c. Its upper end is set by the negative ε₁, and just beyond it ε is −4.5 + 4.5i along a."]}, "run_times": {"this_property": ["r²SCAN+rVV10 single point with independent-particle optics (14 atoms, 192 k-points, 183 bands, k·p interpolation between the k-points): 40 s on 16 vCPUs (AMD EPYC)."]}}